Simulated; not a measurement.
{"material": "amorphous Mg₀.₆Ba₀.₄O₁ on Si", "family": "amorphous insulators on silicon, germanium and other cubic channels", "design": {"channel": "Si", "host": "Mg", "guest": "Ba", "share": 0.4, "nitrogen": 0}, "what": "one cell of amorphous Mg₀.₆Ba₀.₄O₁", "formula": "Ba22Mg33O55", "method": "Quenched from the melt with the learned potential PET-MAD, which also gave the vibrations, and relaxed with its cell in r²SCAN (our DFT code). The gap with vibrations is from one snapshot, so its difference from the gap at rest is noisy. A gap is at Γ. It passes over one filled level for every 20 anions, and up to as many empty ones that are spread over fewer than ten atoms. The optical permittivity is from r²SCAN in VASP.", "check_against_measurements": {"summary": "This method failed its check, against internal photoemission from one group on 12 channels and photoemission from seven groups on silicon. Between channels, a change in the insulator's conduction edge over the channel's valence edge was 0.68 eV off (root mean square), where 0.5 was allowed and predicting no change gives 0.70. A change of insulator was 0.69 eV off for electrons, against 0.64, and 0.87 for holes, against 0.92. Without silica, both were about twice as far off as predicting no change. Against internal photoemission, the conduction edges of insulators other than silica lay 0.5 eV too low on silicon, on average, and 0.5 eV too high on germanium. Barriers for holes were 0.7 eV too high on average, and Al₂O₃'s and HfO₂'s on silicon 0.9 to 2.3 eV too high. Nine of the alloy channels weren't compared, SiGe among them. The channel's gap, which the barrier for electrons subtracts, is unchecked, as are the density, the permittivity and the bonds.", "properties": {}}, "caveats": ["By our own rule, a cell is partly crystallised if its cations' strongest Bragg peak is over half a perfect crystal's. Glassy ones have 0.15 to 0.4 of it, and some lie between.", "The hybrid's gaps of these glasses can miss those of real films by about 2 eV either way. Silica's is 9.9 eV against a measured 8.9 (Afanas'ev and Stesmans, 2000)."], "quench_ps": 14.1, "partly_crystallised": false, "density_g_cm3": 4.293, "optical_permittivity_zz": 3.287, "gap_ev": {"r2scan": 3.101, "hse06": 4.0, "dielectric_dependent_pbe0": 5.192, "dielectric_dependent_pbe0_with_vibrations": 4.837}, "cations": {"Ba": {"anions_around": 5.545, "median_bond_angstrom": 2.73}, "Mg": {"anions_around": 4.091, "median_bond_angstrom": 1.99}}, "largest_force_left_ev_angstrom": 0.022, "structure_from_learned_potential": {"lattice_angstrom": [[12.262, 0.0, 0.0], [0.0, 12.262, 0.0], [0.0, 0.0, 12.262]], "sites_fractional": [["O", 0.3734, 0.1306, 0.5432], ["Ba", 0.9567, 0.8893, 0.4805], ["O", 0.0022, 0.2452, 0.9156], ["O", 0.1269, 0.1774, 0.5165], ["Ba", 0.5197, 0.6196, 0.8959], ["O", 0.2617, 0.1078, 0.2593], ["Ba", 0.1936, 0.2344, 0.1238], ["O", 0.5709, 0.235, 0.6759], ["O", 0.7262, 0.574, 0.6256], ["Mg", 0.7057, 0.7389, 0.6781], ["O", 0.9447, 0.5544, 0.8076], ["Mg", 0.8528, 0.6202, 0.5448], ["O", 0.7411, 0.035, 0.5409], ["Mg", 0.6242, 0.3608, 0.3467], ["O", 0.5582, 0.8043, 0.9526], ["O", 0.3185, 0.5256, 0.9044], ["O", 0.549, 0.7614, 0.6873], ["Mg", 0.0636, 0.713, 0.2364], ["Ba", 0.3796, 0.9017, 0.9806], ["O", 0.9406, 0.2626, 0.6554], ["Mg", 0.9364, 0.2365, 0.0661], ["Ba", 0.9891, 0.0205, 0.9064], ["Ba", 0.4107, 0.1933, 0.8375], ["Mg", 0.7082, 0.3847, 0.9592], ["Mg", 0.0368, 0.1383, 0.6423], ["Mg", 0.6354, 0.8452, 0.0791], ["O", 0.3323, 0.8479, 0.5653], ["O", 0.7808, 0.8793, 0.0322], ["Ba", 0.1882, 0.6427, 0.4937], ["Mg", 0.093, 0.4675, 0.219], ["O", 0.2096, 0.466, 0.1103], ["O", 0.588, 0.2729, 0.9421], ["Mg", 0.137, 0.2651, 0.8242], ["O", 0.986, 0.544, 0.5434], ["O", 0.1648, 0.9367, 0.9784], ["Mg", 0.3254, 0.408, 0.0129], ["Mg", 0.2902, 0.4446, 0.7576], ["Mg", 0.249, 0.2143, 0.6154], ["O", 0.7833, 0.3327, 0.3838], ["Ba", 0.6977, 0.0938, 0.0037], ["O", 0.9703, 0.9968, 0.6723], ["Ba", 0.7912, 0.1476, 0.2796], ["Mg", 0.8071, 0.0163, 0.6913], ["O", 0.2523, 0.2951, 0.9275], ["O", 0.2061, 0.729, 0.1521], ["Mg", 0.7204, 0.9102, 0.4402], ["O", 0.9822, 0.5804, 0.1919], ["Mg", 0.0222, 0.6905, 0.823], ["Ba", 0.8555, 0.6785, 0.0588], ["O", 0.8204, 0.9411, 0.3152], ["O", 0.9576, 0.8074, 0.8996], ["O", 0.0094, 0.3298, 0.1779], ["O", 0.4817, 0.9986, 0.8195], ["Ba", 0.2361, 0.0252, 0.4433], ["Mg", 0.3472, 0.7177, 0.2324], ["O", 0.4077, 0.6159, 0.121], ["Mg", 0.0908, 0.7966, 0.0093], ["O", 0.0998, 0.7959, 0.3711], ["O", 0.7402, 0.6747, 0.8366], ["Mg", 0.8848, 0.2701, 0.8035], ["O", 0.3332, 0.783, 0.8183], ["O", 0.6181, 0.256, 0.2237], ["Mg", 0.0454, 0.5237, 0.6884], ["Ba", 0.3645, 0.4558, 0.2963], ["Mg", 0.5573, 0.3359, 0.097], ["O", 0.4025, 0.3199, 0.124], ["Ba", 0.7549, 0.2531, 0.5685], ["Mg", 0.2475, 0.6491, 0.814], ["Ba", 0.0236, 0.3533, 0.4574], ["O", 0.3978, 0.6627, 0.3814], ["O", 0.7806, 0.142, 0.8001], ["O", 0.7886, 0.768, 0.5199], ["Mg", 0.574, 0.8682, 0.8108], ["O", 0.9054, 0.0821, 0.1073], ["O", 0.3763, 0.871, 0.2776], ["Ba", 0.8165, 0.4382, 0.2094], ["Mg", 0.8755, 0.9281, 0.16], ["Ba", 0.5239, 0.4892, 0.6223], ["Mg", 0.3945, 0.7438, 0.6748], ["O", 0.1355, 0.4116, 0.7524], ["O", 0.1736, 0.1373, 0.7377], ["O", 0.1243, 0.6764, 0.7038], ["Mg", 0.798, 0.8201, 0.8771], ["O", 0.1367, 0.6613, 0.9385], ["O", 0.6287, 0.489, 0.0473], ["O", 0.3529, 0.5849, 0.6873], ["O", 0.6139, 0.7408, 0.1997], ["O", 0.6047, 0.5033, 0.282], ["Ba", 0.6185, 0.6612, 0.4044], ["Ba", 0.1742, 0.932, 0.1982], ["Ba", 0.4615, 0.1281, 0.2574], ["Mg", 0.2554, 0.6117, 0.0502], ["O", 0.5705, 0.9789, 0.1462], ["O", 0.7575, 0.3822, 0.8082], ["O", 0.516, 0.3559, 0.4604], ["O", 0.991, 0.82, 0.1389], ["O", 0.1665, 0.4693, 0.3596], ["O", 0.353, 0.3281, 0.6689], ["Ba", 0.5287, 0.0014, 0.6092], ["Ba", 0.0592, 0.4585, 0.9561], ["O", 0.7266, 0.8943, 0.7578], ["Mg", 0.6604, 0.2497, 0.7999], ["Ba", 0.1959, 0.9119, 0.7331], ["Mg", 0.5623, 0.5912, 0.1562], ["Mg", 0.7933, 0.5375, 0.7713], ["Mg", 0.5364, 0.8732, 0.2599], ["Mg", 0.4584, 0.2596, 0.5689], ["Mg", 0.4069, 0.8162, 0.4292], ["O", 0.7979, 0.302, 0.0544], ["O", 0.5642, 0.8756, 0.4174]]}, "structure_after_r2scan": {"lattice_angstrom": [[12.34, -0.017, -0.179], [-0.017, 12.185, 0.015], [-0.179, 0.015, 12.101]], "sites_fractional": [["O", 0.3736, 0.1352, 0.5396], ["Ba", 0.9627, 0.8822, 0.4931], ["O", 0.0161, 0.236, 0.9285], ["O", 0.1203, 0.1755, 0.5124], ["Ba", 0.5132, 0.6161, 0.8812], ["O", 0.2735, 0.1043, 0.2579], ["Ba", 0.1941, 0.2302, 0.1205], ["O", 0.5764, 0.2178, 0.6732], ["O", 0.7181, 0.5641, 0.6159], ["Mg", 0.6975, 0.7389, 0.6739], ["O", 0.9355, 0.552, 0.7968], ["Mg", 0.8525, 0.6168, 0.5551], ["O", 0.7502, 0.0415, 0.5308], ["Mg", 0.6332, 0.3545, 0.3373], ["O", 0.5556, 0.7996, 0.9488], ["O", 0.3177, 0.5265, 0.9049], ["O", 0.5399, 0.7526, 0.6856], ["Mg", 0.0622, 0.7149, 0.2354], ["Ba", 0.3823, 0.9013, 0.986], ["O", 0.9387, 0.2658, 0.6698], ["Mg", 0.9391, 0.2412, 0.0775], ["Ba", 0.9726, 0.0197, 0.9173], ["Ba", 0.4126, 0.1912, 0.8299], ["Mg", 0.7079, 0.3913, 0.9518], ["Mg", 0.0361, 0.1442, 0.6453], ["Mg", 0.6343, 0.8447, 0.0765], ["O", 0.3311, 0.8515, 0.5624], ["O", 0.7781, 0.883, 0.0306], ["Ba", 0.1842, 0.643, 0.4965], ["Mg", 0.0973, 0.4679, 0.2206], ["O", 0.2073, 0.4587, 0.1082], ["O", 0.5967, 0.2693, 0.9453], ["Mg", 0.1415, 0.264, 0.8283], ["O", 0.9801, 0.5364, 0.5369], ["O", 0.163, 0.935, 0.9753], ["Mg", 0.3272, 0.4066, 0.0147], ["Mg", 0.2904, 0.4459, 0.7561], ["Mg", 0.2498, 0.2199, 0.6067], ["O", 0.7896, 0.3406, 0.3867], ["Ba", 0.693, 0.0997, 0.0339], ["O", 0.9712, 0.001, 0.6808], ["Ba", 0.8105, 0.1396, 0.3247], ["Mg", 0.8074, 0.0269, 0.6884], ["O", 0.2638, 0.288, 0.9283], ["O", 0.2043, 0.723, 0.1547], ["Mg", 0.7255, 0.9062, 0.4457], ["O", 0.9844, 0.5801, 0.189], ["Mg", 0.0123, 0.6896, 0.8156], ["Ba", 0.8534, 0.6784, 0.0487], ["O", 0.8247, 0.928, 0.3204], ["O", 0.9495, 0.8055, 0.8954], ["O", 0.0134, 0.3248, 0.1991], ["O", 0.4718, 0.9942, 0.8143], ["Ba", 0.2386, 0.0182, 0.4471], ["Mg", 0.3444, 0.7069, 0.2414], ["O", 0.402, 0.6063, 0.1306], ["Mg", 0.0878, 0.7949, 0.0061], ["O", 0.1007, 0.7999, 0.3709], ["O", 0.7376, 0.6774, 0.8306], ["Mg", 0.886, 0.27, 0.8219], ["O", 0.3253, 0.7809, 0.8246], ["O", 0.6425, 0.2492, 0.2091], ["Mg", 0.0402, 0.5155, 0.6854], ["Ba", 0.3676, 0.4477, 0.2955], ["Mg", 0.5601, 0.3383, 0.0945], ["O", 0.4097, 0.3176, 0.1289], ["Ba", 0.7545, 0.3163, 0.5864], ["Mg", 0.2363, 0.6486, 0.8121], ["Ba", 0.0252, 0.3514, 0.4438], ["O", 0.41, 0.65, 0.399], ["O", 0.7885, 0.1365, 0.8191], ["O", 0.7911, 0.7653, 0.5289], ["Mg", 0.568, 0.8677, 0.8071], ["O", 0.8954, 0.0902, 0.123], ["O", 0.3768, 0.8584, 0.2842], ["Ba", 0.8218, 0.4426, 0.2085], ["Mg", 0.8748, 0.9274, 0.1652], ["Ba", 0.488, 0.5213, 0.5762], ["Mg", 0.3835, 0.7526, 0.6796], ["O", 0.1372, 0.412, 0.756], ["O", 0.1824, 0.1437, 0.7334], ["O", 0.1124, 0.6774, 0.698], ["Mg", 0.791, 0.8263, 0.8704], ["O", 0.1276, 0.6571, 0.9362], ["O", 0.6221, 0.49, 0.0381], ["O", 0.3377, 0.5913, 0.6833], ["O", 0.614, 0.7385, 0.1956], ["O", 0.6077, 0.4976, 0.2744], ["Ba", 0.6404, 0.6614, 0.3908], ["Ba", 0.1807, 0.9284, 0.1983], ["Ba", 0.4675, 0.1375, 0.2701], ["Mg", 0.2519, 0.6076, 0.0496], ["O", 0.5596, 0.9747, 0.143], ["O", 0.7493, 0.3795, 0.7993], ["O", 0.5193, 0.3389, 0.4425], ["O", 0.9913, 0.8237, 0.1346], ["O", 0.1734, 0.4732, 0.363], ["O", 0.3571, 0.3394, 0.6566], ["Ba", 0.5368, 0.0102, 0.6059], ["Ba", 0.0449, 0.4571, 0.9586], ["O", 0.7166, 0.8993, 0.7471], ["Mg", 0.6639, 0.2354, 0.803], ["Ba", 0.1905, 0.9244, 0.7493], ["Mg", 0.5585, 0.5889, 0.1498], ["Mg", 0.7824, 0.5367, 0.7685], ["Mg", 0.5326, 0.8696, 0.2593], ["Mg", 0.4649, 0.2616, 0.5674], ["Mg", 0.4174, 0.8084, 0.4381], ["O", 0.8414, 0.3522, 0.0217], ["O", 0.5706, 0.871, 0.4187]]}, "run_times": ["r²SCAN and HSE06 on the channel's crystal in our DFT code (8 atoms): 26 s on 16 vCPUs (Intel Xeon).", "melt, quench and vibrations of the glass with PET-MAD, 6 runs (110 atoms): 2,483 to 2,905 s each on 4 vCPUs (AMD EPYC).", "r²SCAN relaxation of the glass in our DFT code, 6 runs (110 atoms): 106 to 374 s each on 16 vCPUs (AMD EPYC, Intel Xeon).", "levels of the glass in our DFT code, once with HSE06 and twice with dielectric-dependent PBE0, 6 runs (110 atoms): 576 to 788 s each on 16 vCPUs (AMD EPYC, Intel Xeon).", "melt and quench of the insulator on the channel with PET-MAD, 10 runs (224 atoms): 533 to 1,401 s each on 16 vCPUs (AMD EPYC, Intel Xeon).", "r²SCAN relaxation of the stack in our DFT code, 10 runs (224 atoms): 156 to 349 s each on 16 vCPUs (AMD EPYC, Intel Xeon)."]}